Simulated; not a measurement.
{"formula": "Tl2PaI4Br2", "space_group": "C2/m", "property": "electric field gradients and quadrupole couplings", "method": {"name": "r²SCAN+rVV10", "program": "dft", "known_error": "In our tests on 74 crystals, none a known magnet or with a U, 83 quadrupole couplings lay typically 10% from the measured ones, but small ones can be far off, and in four salts with nearly degenerate d orbitals Fe's Mössbauer splittings were mostly 1.6 to 3 times too large."}, "notes": ["The gradients are for atoms at rest. Vzz is the tensor's principal value of largest size. A coupling is the size of eQVzz/h, for the isotope's tabulated quadrupole moment Q (Stone, IAEA, INDC(NDS)-0833, 2021).", "Spin–orbit coupling is left out, which can move the gradients at and beside Tl, Pa and I. In our tests it moved some heavy elements' by next to nothing, and Bi's in Bi₂Se₃ by over half.", "We haven't compared a gradient at Tl with measurement, so the known error doesn't cover it.", "The gradients are those of the magnetic state, whose order, uneven filling of the orbitals or slight distortion can give a site a gradient or an asymmetry that the structure's symmetry forbids. Where it makes a site's atoms differ, the largest is given. An NQR line leaves out the hyperfine field of that order, which would split it.", "The remaining notes are on the crystal's structure and ground state.", "Few compounds of Pa have been made, so a missing competing phase is likelier than usual.", "A partly filled 5f shell has several states in r²SCAN, and a calculation can end in one that is up to 0.1 eV per atom above the lowest, with another gap and another ranking of the magnetic orders.", "r²SCAN puts the filled 5f levels of protactinium too high and the empty ones too low, so the real gap may be much wider than r²SCAN's, as it was by 1.5 to 2 eV in our tests of three dioxides.", "With spin–orbit coupling a gap in r²SCAN+rVV10 is usually too narrow, so it needn't be nearer the real one than the gap without.", "r²SCAN+rVV10 can choose the wrong magnetic order, or give one to a crystal that really has none."], "caution": "The crystal's structure or ground state is in some doubt; see the notes after the results.", "values": {"sites": {"Tl": {"Vzz_1e21_V_per_m2": -4.02, "asymmetry": 0.14}, "Pa": {"Vzz_1e21_V_per_m2": null}, "I": {"Vzz_1e21_V_per_m2": -7.53, "asymmetry": 0.23, "isotope": "127I", "quadrupole_coupling_size_MHz": 125, "highest_NQR_line_MHz": 37.2}, "Br": {"Vzz_1e21_V_per_m2": 3.09, "asymmetry": 0.3, "Vzz_axis": "along a", "isotope": "79Br", "quadrupole_coupling_size_MHz": 23.0, "highest_NQR_line_MHz": 11.7}}}, "structure": {"cell": {"a": 13.355, "b": 8.182, "c": 8.182, "beta": 126.67}, "sites": [["Tl", "4i", 0.2402, 0, 0.734], ["Pa", "2a", 0, 0, 0], ["I", "8j", 0.0507, 0.2578, 0.3074], ["Br", "4i", 0.2498, 0, 0.1575]], "relaxed_in": "r²SCAN+rVV10", "starting_structure": "a calculated one from the Alexandria database"}, "ground_state": {"method": "r²SCAN+rVV10", "program": "dft", "energy_above_hull_meV_per_atom": 24, "magnetic_order": "ferromagnetic", "kind_of_order_is_decided_in_this_method": false}, "notes_on_the_results": {"notes": ["In 10²¹ V/m², Vzz comes out as −18.3 (asymmetry 0.34) at Pa. That isn't given as a value, since the f shell may be partly filled, and this calculation can't be relied on for which of its orbitals are filled.", "By Löwdin's projections, Br's p orbital along the axis of Vzz holds 1.72 electrons, and the two across it 1.79 each on average. These counts move charge from anions to cations, so they compare only between sites with like neighbours, and to about 0.03 electron. In our tests an imbalance of under 0.2 electron followed the gradient poorly.", "The remaining notes are on the crystal's structure and ground state.", "The ground state's moments on protactinium are the spins alone, without the orbital moments that spin–orbit coupling brings. The real moments on protactinium, and their order, may be quite different, or they may vanish.", "The magnetic order is undecided, since the lowest states are too close to rank with confidence. The spins lie 7.8 Å or more apart and hardly couple, so they would be paramagnetic at all but the lowest temperatures.", "The gap depends on the order: in r²SCAN+rVV10 and on the same k-points, another state, with opposed spins and no net moment, has a gap that is 0.08 eV wider."]}, "run_times": {"this_property": ["r²SCAN+rVV10 single point with electric field gradients (9 atoms, 128 k-points, spin-polarised): 58 s on 16 vCPUs (Intel Xeon).", "r²SCAN+rVV10 single point (9 atoms, 128 k-points, spin-polarised): 56 s on 16 vCPUs (Intel Xeon).", "Together these used 30 vCPU-minutes."]}}